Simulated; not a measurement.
{"formula": "NiPtZn3Sn2", "space_group": "P6_3/mmc", "property": "plasma frequency and Fermi velocity", "method": {"name": "r²SCAN", "program": "The DFT code and BoltzTraP2 26.3.1", "known_error": "In our tests on 28 metals, its plasma frequencies missed the measured ones by 13% in the median and were mostly too high, most of all in the magnets Fe and FeSn, at 1.7 and 2.6 times the measured."}, "notes": ["BoltzTraP2 interpolated the bands from 480 irreducible k-points. The sums over the Fermi surface are at 300 K, without spin–orbit coupling. The plasma frequency is Drude's, unscreened. All electrons are taken to have one mean free path λ, which isn't calculated. Correlations that make electrons heavier are left out."], "values": {"plasma_frequency_eV": 5.5, "rms_fermi_velocity_1e5_m_per_s": 8.71, "resistivity_times_mean_free_path_1e-16_ohm_m2": 14.5, "lowest_plasma_frequency_eV": 4.44, "highest_plasma_frequency_eV": 5.96, "resistivity_times_mean_free_path_along_best_axis_1e-16_ohm_m2": 12.4, "resistivity_times_mean_free_path_along_worst_axis_1e-16_ohm_m2": 22.4}, "structure": {"cell": {"a": 4.224, "c": 15.436}, "sites": [["Ni", "2c", "1/3", "2/3", 0.25], ["Pt", "2a", 0, 0, 0], ["Zn", "2d", "1/3", "2/3", 0.75], ["Zn", "4e", 0, 0, 0.1716], ["Sn", "4f", "1/3", "2/3", 0.0797]], "relaxed_in": "r²SCAN", "starting_structure": "a calculated one, made by putting other elements into a structure from the Materials Project or the Crystallography Open Database and relaxing it with the learned potential PET-OMat"}, "ground_state": {"method": "r²SCAN", "program": "dft", "energy_above_hull_meV_per_atom": 7, "magnetic_order": "none"}, "notes_on_the_results": {"notes": ["The plasma frequency is 5.96 eV in the ab plane and 4.44 along c, with a root mean square of 5.50. On their own k-mesh, these sums have 0.26 states per eV and atom at the Fermi level.", "The resistivity times λ is 12.4 × 10⁻¹⁶ Ω m² in the ab plane and 22.4 along c, with a harmonic mean of 14.5."]}, "run_times": {"this_property": ["r²SCAN single point with band energies (14 atoms, 243 k-points, bands at 32 k-points): 23 s on 4 vCPUs (AMD EPYC).", "r²SCAN single point with band energies, 6 runs (14 atoms, 243 k-points): from 14 s (bands at 90 k-points) to 33 s (bands at 320 k-points) on 16 vCPUs (AMD EPYC), summing to 2.5 min.", "BoltzTraP2, band interpolation and Boltzmann transport, 4 runs (14 atoms, 9 bands): from 8 s (32 irreducible k-points) to 13 s (480 irreducible k-points) on 4 vCPUs (Intel Xeon), summing to 42 s.", "Together these used 45 vCPU-minutes."]}}